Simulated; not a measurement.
{"series": "F that leaves one passivated site, to end in a nearby bond (at H186, a dangling bond on C, backed by three Si) in a stack of SiO₂ on the polar faces of 4H-SiC, by the charge", "what_changes": "the charge", "about": "These values are gathered from the members' own records, and the series may have further members that aren't given here. A pair of members is compared in the methods that have both. The methods disagree on it if two put it in opposite orders, each by more than any stated margin, and it's otherwise too close to tell if one is within that margin. Signs are counted likewise. A percentage is null where the mean size is within the margin. Agreement between methods doesn't show that they're right.", "quantities": [{"quantity": "the reverse barrier, in eV", "methods_and_checks": [{"for": ["no added charge"], "about": "Plane-wave PAW DFT, with waves that fade out about a cutoff of 510 eV and end at 561, the one k-point (¼, ¼, ¼) and 0.01 eV of Gaussian smearing. A learned potential proposed each route, and r²SCAN and HSE06 each relaxed its ends and its elastic band, unless a member's note says otherwise. The other hybrids are single points on HSE06's path, and the other functionals on r²SCAN's. Each member has its own lowest route, so the partner atoms can differ, as well as what the series changes. A route has a start and an end. Each is this route's own local minimum, with the reactants or the products side by side, and their lowest form can lie well under it. A site alone was relaxed once from the clean stack's structure, with no search for lower forms. Against 10 measured activation energies of H₂'s reaction with dangling bonds and of the H's loss, with zero-point terms, HSE06 was 0.35 eV off on average (16% of their size). That missed our marks, but beat predicting no change between like cases. The others' mean misses were: HISS 0.36 eV (17%), r²SCAN 0.39 eV (18%). At the Si and Ge of a channel, its barriers counted from H₂ in the gas were on average 0.33 eV too low (21%), and its energies to free an H atom 0.48 eV too high (18%). Some of the measured barriers count from H₂ dissolved in the oxide, which could move that first error by 0.1 eV (6%) either way. Those are all in Si, SiGe, SiC or SiO₂, and no other material's, passivant's or step's energy was checked."}, {"for": ["+1"], "about": "Plane-wave PAW DFT, with waves that fade out about a cutoff of 510 eV and end at 561, the one k-point (¼, ¼, ¼) and 0.01 eV of Gaussian smearing. A learned potential proposed each route, and r²SCAN and HSE06 each relaxed its ends and its elastic band, unless a member's note says otherwise. The other hybrids are single points on HSE06's path, and the other functionals on r²SCAN's. Each member has its own lowest route, so the partner atoms can differ, as well as what the series changes. A route has a start and an end. Each is this route's own local minimum, with the reactants or the products side by side, and their lowest form can lie well under it. A site alone was relaxed once from the clean stack's structure, with no search for lower forms. Against 10 measured activation energies of H₂'s reaction with dangling bonds and of the H's loss, with zero-point terms, HSE06 was 0.35 eV off on average (16% of their size). That missed our marks, but beat predicting no change between like cases. The others' mean misses were: HISS 0.36 eV (17%), r²SCAN 0.39 eV (18%). At the Si and Ge of a channel, its barriers counted from H₂ in the gas were on average 0.33 eV too low (21%), and its energies to free an H atom 0.48 eV too high (18%). Some of the measured barriers count from H₂ dissolved in the oxide, which could move that first error by 0.1 eV (6%) either way. Those are all in Si, SiGe, SiC or SiO₂, and no other material's, passivant's or step's energy was checked. For SiO₂ on the polar faces of 4H-SiC, the HSE06 barrier for holes from 4H-SiC into amorphous SiO₂, at its (0001) face, is 0.64 eV (23%) under the median of 4 laboratories' measurements, which span 1.1 eV. For SiO₂ on the polar faces of 4H-SiC, the HSE06 barrier for electrons from the valence edge of 4H-SiC into amorphous SiO₂, at its (0001) face, is 0.72 eV (12%) under one laboratory's measurement."}], "members": [{"member": "no added charge", "note": "It breaks C5–Si27 and C12–F283. It forms C5–F283 and Si27–F283. In r²SCAN another route's end, with the products placed otherwise, lies 0.18 eV under this one's, so the barrier from there is that much higher.", "HSE06": 0.24, "HISS": 0.26, "r²SCAN": 0.13, "RPBE": 0.03}, {"member": "+1", "note": "It breaks C5–Si27 and C12–F283. It forms C5–F283 and Si27–F283. In HSE06 the program warned that the band's barrier is doubtful. In HSE06 the top wasn't confirmed as a saddle point of first order.", "HSE06": 0.55, "HISS": 0.87, "r²SCAN": 0.22}], "agreement": {"margin": 0.05, "all methods": {"on_each_member's_sign": {"agree": 1, "disagree": 0, "too_close_to_tell": 1}, "on_each_pair's_order": {"agree": 1, "disagree": 0}}, "HISS against HSE06": {"on_each_member's_sign": {"agree": 2, "disagree": 0}, "on_each_pair's_order": {"agree": 1, "disagree": 0}, "mean_difference": 0.17, "mean_absolute_difference_as_percent_of_the_mean_size": 43.0, "mean_absolute_difference_in_changes_between_members_as_percent_of_their_mean_size": 96.8}, "r²SCAN against HSE06": {"on_each_member's_sign": {"agree": 2, "disagree": 0}, "on_each_pair's_order": {"agree": 1, "disagree": 0}, "mean_difference": -0.22, "mean_absolute_difference_as_percent_of_the_mean_size": 55.7, "mean_absolute_difference_in_changes_between_members_as_percent_of_their_mean_size": 71.0}}}, {"quantity": "the top's height over the separated reactants, with the site neutral, any molecule in the gas and any carrier at the band edge of 4H-SiC, in eV", "methods_and_checks": [{"for": ["no added charge"], "about": "Plane-wave PAW DFT, with waves that fade out about a cutoff of 510 eV and end at 561, the one k-point (¼, ¼, ¼) and 0.01 eV of Gaussian smearing. A learned potential proposed each route, and r²SCAN and HSE06 each relaxed its ends and its elastic band, unless a member's note says otherwise. The other hybrids are single points on HSE06's path, and the other functionals on r²SCAN's. Each member has its own lowest route, so the partner atoms can differ, as well as what the series changes. A route has a start and an end. Each is this route's own local minimum, with the reactants or the products side by side, and their lowest form can lie well under it. A site alone was relaxed once from the clean stack's structure, with no search for lower forms. Against 10 measured activation energies of H₂'s reaction with dangling bonds and of the H's loss, with zero-point terms, HSE06 was 0.35 eV off on average (16% of their size). That missed our marks, but beat predicting no change between like cases. The others' mean misses were: HISS 0.36 eV (17%), r²SCAN 0.39 eV (18%). At the Si and Ge of a channel, its barriers counted from H₂ in the gas were on average 0.33 eV too low (21%), and its energies to free an H atom 0.48 eV too high (18%). Some of the measured barriers count from H₂ dissolved in the oxide, which could move that first error by 0.1 eV (6%) either way. Those are all in Si, SiGe, SiC or SiO₂, and no other material's, passivant's or step's energy was checked."}, {"for": ["+1"], "about": "Plane-wave PAW DFT, with waves that fade out about a cutoff of 510 eV and end at 561, the one k-point (¼, ¼, ¼) and 0.01 eV of Gaussian smearing. A learned potential proposed each route, and r²SCAN and HSE06 each relaxed its ends and its elastic band, unless a member's note says otherwise. The other hybrids are single points on HSE06's path, and the other functionals on r²SCAN's. Each member has its own lowest route, so the partner atoms can differ, as well as what the series changes. A route has a start and an end. Each is this route's own local minimum, with the reactants or the products side by side, and their lowest form can lie well under it. A site alone was relaxed once from the clean stack's structure, with no search for lower forms. Against 10 measured activation energies of H₂'s reaction with dangling bonds and of the H's loss, with zero-point terms, HSE06 was 0.35 eV off on average (16% of their size). That missed our marks, but beat predicting no change between like cases. The others' mean misses were: HISS 0.36 eV (17%), r²SCAN 0.39 eV (18%). At the Si and Ge of a channel, its barriers counted from H₂ in the gas were on average 0.33 eV too low (21%), and its energies to free an H atom 0.48 eV too high (18%). Some of the measured barriers count from H₂ dissolved in the oxide, which could move that first error by 0.1 eV (6%) either way. Those are all in Si, SiGe, SiC or SiO₂, and no other material's, passivant's or step's energy was checked. For SiO₂ on the polar faces of 4H-SiC, the HSE06 barrier for holes from 4H-SiC into amorphous SiO₂, at its (0001) face, is 0.64 eV (23%) under the median of 4 laboratories' measurements, which span 1.1 eV. For SiO₂ on the polar faces of 4H-SiC, the HSE06 barrier for electrons from the valence edge of 4H-SiC into amorphous SiO₂, at its (0001) face, is 0.72 eV (12%) under one laboratory's measurement."}], "members": [{"member": "no added charge", "note": "It breaks C5–Si27 and C12–F283. It forms C5–F283 and Si27–F283. In r²SCAN another route's end, with the products placed otherwise, lies 0.18 eV under this one's, so the barrier from there is that much higher.", "HSE06": 4.74, "HISS": 4.85, "r²SCAN": 4.56, "RPBE": 4.37}, {"member": "+1", "note": "It breaks C5–Si27 and C12–F283. It forms C5–F283 and Si27–F283. In HSE06 the program warned that the band's barrier is doubtful. In HSE06 the top wasn't confirmed as a saddle point of first order.", "HSE06": 3.75, "HISS": 3.8, "r²SCAN": 3.7}], "agreement": {"margin": 0.05, "all methods": {"on_each_member's_sign": {"agree": 2, "disagree": 0}, "on_each_pair's_order": {"agree": 1, "disagree": 0}}, "HISS against HSE06": {"on_each_member's_sign": {"agree": 2, "disagree": 0}, "on_each_pair's_order": {"agree": 1, "disagree": 0}, "mean_difference": 0.08, "mean_absolute_difference_as_percent_of_the_mean_size": 1.9, "mean_absolute_difference_in_changes_between_members_as_percent_of_their_mean_size": 6.1}, "r²SCAN against HSE06": {"on_each_member's_sign": {"agree": 2, "disagree": 0}, "on_each_pair's_order": {"agree": 1, "disagree": 0}, "mean_difference": -0.115, "mean_absolute_difference_as_percent_of_the_mean_size": 2.7, "mean_absolute_difference_in_changes_between_members_as_percent_of_their_mean_size": 13.1}}}]}